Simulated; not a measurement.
{"formula": "SrGe3", "space_group": "I4/mmm", "property": "electric field gradients and quadrupole couplings", "method": {"name": "r²SCAN", "program": "dft", "known_error": "In our tests on 74 crystals, 83 quadrupole couplings of various elements lay typically 10% from the measured ones, and within 25% four times in five, though small ones can be far off."}, "notes": ["The gradients are for atoms at rest. Vzz is the tensor's principal value of largest size. A coupling is the size of eQVzz/h, for the isotope's tabulated quadrupole moment Q (Stone, IAEA, INDC(NDS)-0833, 2021). A site's number counts its element's sites in the structure's order.", "The remaining notes are on the crystal's structure and ground state.", "A real form can lie above another if it is made at high pressure or temperature. DFT can also misrank two forms, as r²SCAN puts rutile above anatase, and hcp Co above bcc."], "caution": "Some of these results are doubtful; see the notes after them.", "values": {"sites": {"Sr1": {"Vzz_1e21_V_per_m2": -3.59, "asymmetry": 0.0, "isotope": "87Sr", "quadrupole_coupling_size_MHz": 26.4, "highest_NQR_line_MHz": 4.41}, "Sr2": {"Vzz_1e21_V_per_m2": -0.91, "asymmetry": 0.0, "isotope": "87Sr", "quadrupole_coupling_size_MHz": 6.68, "highest_NQR_line_MHz": 1.11}, "Ge1": {"Vzz_1e21_V_per_m2": 10.5, "asymmetry": 0.55, "Vzz_axis": "at right angles to c", "isotope": "73Ge", "quadrupole_coupling_size_MHz": 49.7, "highest_NQR_line_MHz": 8.08}, "Ge2": {"Vzz_1e21_V_per_m2": -6.75, "asymmetry": 0.52, "Vzz_axis": "towards a neighbouring Ge", "isotope": "73Ge", "quadrupole_coupling_size_MHz": 32.0, "highest_NQR_line_MHz": 5.22}}}, "structure": {"cell": {"a": 7.761, "c": 12.101}, "sites": [["Sr", "4d", 0, 0.5, 0.25], ["Sr", "4e", 0, 0, 0.1719], ["Ge", "8i", 0.3383, 0, 0], ["Ge", "16m", 0.1819, 0.1819, 0.3957]], "relaxed_in": "r²SCAN", "starting_structure": "a calculated one from the Materials Project"}, "ground_state": {"method": "r²SCAN", "program": "dft", "energy_above_hull_meV_per_atom": 144, "magnetic_order": "none"}, "notes_on_the_results": {"notes": ["At Ge1, a coarser mesh of k-points changes the gradient by 5%.", "By Löwdin's projections, Ge1's p orbital along the axis of Vzz holds 0.75 electrons, and the two across it 0.96 each on average; Ge2's p orbital along the axis of Vzz holds 0.93 electrons, and the two across it 0.84 each on average. These counts move charge from anions to cations, so they compare only between sites with like neighbours, and to about 0.03 electron. In our tests such counts followed large changes of a gradient, but not always those of about 10%.", "At Sr1 and Sr2, a coarser mesh of k-points may change the gradient by up to a quarter, or by 0.04 × 10²¹ V/m² where it is small.", "The remaining notes are on the crystal's structure and ground state.", "Another structure of this formula, one built by analogy with a form of BaGe₃, in space group P6_3/mmc, lies 11 meV per atom below the crystal."]}, "run_times": {"this_property": ["r²SCAN single point with electric field gradients (16 atoms, 8×8×8 k-mesh): 14 s on 16 vCPUs (AMD EPYC).", "r²SCAN single point with electric field gradients (16 atoms, 245 k-points): 19 s on 4 vCPUs (AMD EPYC).", "r²SCAN single point (16 atoms, 245 k-points): 36 s on 4 vCPUs (AMD EPYC).", "Together these used 7.4 vCPU-minutes."]}}